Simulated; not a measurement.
{"formula": "HfZrIr2", "space_group": "Cmcm", "property": "plasma frequency and Fermi velocity", "method": {"name": "r²SCAN", "program": "The DFT code and BoltzTraP2 26.3.1", "known_error": "In our tests on 28 metals, its plasma frequencies missed the measured ones by 13% in the median and were mostly too high, most of all in the magnets Fe and FeSn, at 1.7 and 2.6 times the measured."}, "notes": ["BoltzTraP2 interpolated the bands from 265 irreducible k-points. The sums over the Fermi surface are at 300 K, without spin–orbit coupling. The plasma frequency is Drude's, unscreened. All electrons are taken to have one mean free path λ, which isn't calculated. Correlations that make electrons heavier are left out."], "structure": {"cell": {"a": 3.389, "b": 19.729, "c": 4.328}, "sites": [["Hf", "4c", 0, 0.1957, 0.25], ["Zr", "4c", 0, 0.9384, 0.25], ["Ir", "4c", 0, 0.3316, 0.25], ["Ir", "4c", 0, 0.5568, 0.25]], "relaxed_in": "r²SCAN", "starting_structure": "a calculated one from the Open Quantum Materials Database"}, "values": {"plasma_frequency_eV": 4.14, "rms_fermi_velocity_1e5_m_per_s": 6.13, "resistivity_times_mean_free_path_1e-16_ohm_m2": 18.3, "lowest_plasma_frequency_eV": 2.18, "highest_plasma_frequency_eV": 5.74, "resistivity_times_mean_free_path_along_best_axis_1e-16_ohm_m2": 10.3, "resistivity_times_mean_free_path_along_worst_axis_1e-16_ohm_m2": 55.7}, "ground_state": {"method": "r²SCAN", "program": "dft", "energy_above_hull_meV_per_atom": 49, "magnetic_order": "none"}, "notes_on_the_results": {"notes": ["The plasma frequency is 5.74 eV along a, 3.72 along c and 2.18 along b, with a root mean square of 4.14. On their own k-mesh, these sums have 0.32 states per eV and atom at the Fermi level.", "The resistivity times λ is 10.3 × 10⁻¹⁶ Ω m² along a, 20.8 along c and 55.7 along b, with a harmonic mean of 18.3.", "The remaining notes are on the crystal's structure and ground state.", "The crystal lies 49 meV per atom above another structure of this formula, one from OQMD in space group Cmcm too but with its atoms arranged differently."]}, "run_times": {"this_property": ["r²SCAN single point with band energies (8 atoms, 384 k-points, bands at 108 k-points): 36 s on 4 vCPUs (Intel Xeon).", "r²SCAN single point with band energies, 2 runs (8 atoms, 384 k-points): 7 s (bands at 265 k-points) and 11 s (bands at 320 k-points) on 16 vCPUs (AMD EPYC).", "BoltzTraP2, band interpolation and Boltzmann transport, 2 runs (8 atoms, 6 bands): 6 s (108 irreducible k-points) and 7 s (265 irreducible k-points) on 4 vCPUs (AMD EPYC).", "Together these used 8.1 vCPU-minutes."]}}